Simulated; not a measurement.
{"formula": "RaSr2In6O12", "space_group": "P-6", "property": "refractive index and optical absorption", "method": {"name": "r²SCAN by independent particles, moved to HSE06's gap, without excitons, local fields, phonons or spin–orbit coupling", "program": "dft", "known_error": "In our tests on 54 crystals with direct gaps over 1.2 eV, it missed the refractive index measured below the gap by 3% on average, while Abbe numbers were about a quarter too high, and absorption near the edge was often only half the measured."}, "notes": ["The onsets share the error of HSE06's gap. In our tests on 31 oxides and halides of Zn, Cd, Ga, In, Ge, Sn or Sb, HSE06's gap was nearly always narrower than the measured one, by 0.55 eV on average.", "The remaining notes are on the crystal's structure and ground state.", "Nearly all the compounds of Ra from which the hull is built are copies of like elements' compounds, so a missing competing phase is likelier than usual.", "The gap in r²SCAN is typically 20 to 30% too narrow, by our tests."], "values": {"refractive_index_at_long_wavelengths": 2.0, "electronic_permittivity": 3.99, "refractive_index_at_589_nm": 2.05, "refractive_index_at_589_nm_by_polarisation": {"across c": 2.03, "along c": 2.07}, "birefringence_at_long_wavelengths": 0.035, "birefringence_at_589_nm": 0.034, "abbe_number": 27, "onset_of_direct_absorption_at_1_per_μm_eV": 3.69, "onset_above_band_gap_eV": 0.34, "onset_of_direct_absorption_at_10_per_μm_eV": 4.44, "direct_absorption_at_589_nm_per_μm": 0, "efficiency_of_an_ideal_solar_cell_0.5_μm_thick_by_direct_absorption_percent": 0.8}, "structure": {"cell": {"a": 10.038, "c": 3.32}, "sites": [["Ra", "1a", 0, 0, 0], ["Sr", "1c", "1/3", "2/3", 0], ["Sr", "1f", "2/3", "1/3", 0.5], ["In", "3j", 0.0022, 0.3524, 0], ["In", "3k", 0.3509, 0.3498, 0.5], ["O", "3j", 0.1171, 0.8007, 0], ["O", "3j", 0.5226, 0.3971, 0], ["O", "3k", 0.1214, 0.5203, 0.5], ["O", "3k", 0.2914, 0.1057, 0.5]], "relaxed_in": "r²SCAN", "starting_structure": "a guess, made by putting other elements into another crystal's structure, with its cell estimated from like compounds, by learned potentials and a fit to DFT's volumes"}, "ground_state": {"method": "r²SCAN", "program": "dft", "energy_above_hull_meV_per_atom": 19, "magnetic_order": "none"}, "notes_on_the_results": {"notes": ["Every transition is moved up by 0.92 eV, which makes the least direct gap 3.47 eV, as in HSE06. The band gap in HSE06 is 3.35 eV, and without phonons nothing is absorbed between the two.", "The transition across r²SCAN's least direct gap, at Γ, is allowed: its Kane energy 2|p|²/m is 1.06 eV, as a mean over polarisations (1.6 across c and 0.00 along c). That is summed over the 2 transitions within about 0.03 eV of the lowest.", "Some polarisation reaches 1 per μm at 3.60 eV, and at 3.94 eV all of them do, a spread of 0.34 eV. By axis, it is first reached at 3.60 eV across c and 3.94 eV along c.", "Up to 10 eV, the mean ε₂, smoothed by 0.1 eV, has a peak of 4.4 at 9.2 eV."]}, "run_times": {"this_property": ["HSE06 single point with band energies (21 atoms, 63 k-points, bands at 5 k-points): 1.8 min on 32 vCPUs (Intel Xeon).", "r²SCAN single point with independent-particle optics, 2 runs (21 atoms, 81 k-points): 82 s (1 k-point for the optics, 49 empty bands) and 39 min (78 empty bands, k·p interpolation between the k-points) on 4 vCPUs (Intel Xeon).", "Together these used 3.7 vCPU-hours."]}}